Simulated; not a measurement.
{"formula": "Tl2AuSnI6", "space_group": "R3", "property": "relaxed structure and formation energy", "method": {"name": "r²SCAN+rVV10", "program": "our DFT code"}, "notes": ["The values with spin–orbit coupling rest on a further run, with no atom moved. All the others leave it out. In our tests on six compounds, our DFT code and VASP differed by 0.01 eV per atom on average in the coupling's effect on the formation energy.", "The hull is built from a list of measured and predicted phases of these elements, in the same method. Most of those were relaxed by a learned potential and then loosely by DFT, which in a few left the potential's cell as it was.", "In our tests the cohesive energies of 22 transition metals missed by 0.4 eV per atom on average, and a compound carries its elements' errors in proportion.", "Without spin–orbit coupling, which lowers free atoms of Tl, Pb, Bi and Po, the cohesive energy is too high.", "The states at the Fermi level are averaged over about 0.1 eV.", "A label such as Tl1 counts that element's sites, in the structure's order.", "The formation energy is relative to hcp Tl, fcc Au, grey Sn and solid I₂.", "Our list of phases has no other structure of this formula, so none was compared."], "caution": "Some of these results are doubtful; see the notes after them.", "structure": {"cell": {"a": 8.173, "c": 20.239}, "sites": [["Tl", "3a", 0, 0, 0], ["Tl", "3a", 0, 0, 0.4974], ["Au", "3a", 0, 0, 0.2131], ["Sn", "3a", 0, 0, 0.7129], ["I", "9b", 0.0032, 0.5755, 0.9597], ["I", "9b", 0.0985, 0.3389, 0.7975]], "relaxed_in": "r²SCAN+rVV10", "before_relaxation": {"source": "a calculated one from the Alexandria database", "space_group": "R3", "cell": {"a": 8.274, "c": 20.921}, "sites": [["Tl", "3a", 0, 0, 0], ["Tl", "3a", 0, 0, 0.4987], ["Au", "3a", 0, 0, 0.2073], ["Sn", "3a", 0, 0, 0.707], ["I", "9b", 0.002, 0.5752, 0.9529], ["I", "9b", 0.0995, 0.3402, 0.7905]]}}, "values": {"formation_energy_eV_per_atom": -0.417, "energy_above_hull_meV_per_atom": 82, "cohesive_energy_eV_per_atom": 2.49, "band_gap_eV": 0.0, "states_at_fermi_level_per_eV_per_atom": 0.14, "unenhanced_sommerfeld_coefficient_mJ_per_K2_per_mol_of_atoms": 0.32, "density_g_per_cm3": 6.32, "volume_Å3_per_atom": 39.02, "magnetic_order": "none", "formation_energy_with_spin_orbit_eV_per_atom": -0.368, "band_gap_with_spin_orbit_eV": 0.0, "states_at_fermi_level_with_spin_orbit_per_eV_per_atom": 0.14, "dimensions_of_bonding": 3, "is_polar": true, "nearest_neighbours_Å": {"Au–I": 2.91, "Sn–I": 3.0, "Tl–I": 3.57}, "neighbours": {"Tl1": "6 I (3 at 3.57 and 3 at 3.58 Å)", "Tl2": "6 I (3 at 3.57 and 3 at 3.59 Å)", "Au": "6 I at 2.91 Å [AuI₆ octahedron]", "Sn": "6 I (3 at 3.00 and 3 at 3.02 Å) [SnI₆ octahedron]", "I1": "1 Au at 2.91 Å, 1 Sn at 3.02 Å (Au–I–Sn 156°) and 2 Tl at 3.58 and 3.59 Å", "I2": "1 Au at 2.91 Å, 1 Sn at 3.00 Å (Au–I–Sn 157°) and 2 Tl at 3.57 Å"}, "lowest_mixture_of_other_formulas": [{"formula": "Tl2SnI6", "space_group": "P2_1/c", "share_of_atoms": 0.9, "formation_energy_eV_per_atom": -0.555, "structure_is_from": "Alexandria"}, {"formula": "Au", "share_of_atoms": 0.1}], "energy_above_that_mixture_meV_per_atom": 82}, "notes_on_the_results": {"notes": ["DFT reaches this structure both by itself and after a learned potential has taken the relaxation's first steps. No distortion of lower symmetry was looked for, except any that an order of spins or orbitals brings, so the crystal may be unstable against one.", "Through its 6 I, Tl1 shares a face with 1 Au, edges with 3 Sn, and corners with 6 Tl (Tl–I–Tl 108 to 109°) and 3 Au. Through its 6 I, Tl2 shares a face with 1 Sn, edges with 3 Au, and corners with 6 Tl (Tl–I–Tl 108 to 109°) and 3 Sn. Through its 6 I, Au shares a face with 1 Tl, edges with 3 Tl, and corners with 3 Tl and 6 Sn. Through its 6 I, Sn shares a face with 1 Tl, edges with 3 Tl, and corners with 3 Tl and 6 Au.", "No lower state came from starting with parallel or opposed spins.", "In our runs, under 1% of the halogen-rich crystals that began from a measured structure were metals without moments. So the real crystal may distort, split its valences or take moments, and have a gap, though HSE06 seldom opened one in such a metal's own structure."], "on_the_method": {"known_error": "On compounds with a large volume per atom in our tests, it missed measured formation enthalpies by 0.06 eV per atom and volumes by 1.7% on average. Its competing phases and elements may have used any of our builds. Put on one zero, their energies agreed within 0.13 meV per atom in nine of ten, but about one magnetic run in fifty ended in another state."}}, "run_times": {"relaxation_and_ground_state": ["The learned potential PET-MAD, first guess at the structure, which DFT may not use (10 atoms): 15 s on 4 vCPUs (Intel Xeon).", "Our DFT code, r²SCAN+rVV10 single point, 3 runs (10 atoms): from 16 s (4×4×4 k-mesh, light settings) to 26 s (3×3×3 k-mesh, spin-polarised) on 4 vCPUs (Intel Xeon), summing to 67 s.", "Our DFT code, r²SCAN+rVV10 single point, 6 runs (spin-polarised, light settings): from 10 s (10 atoms, 4×4×4 k-mesh) to 23 s (20 atoms, 32 k-points) on 16 vCPUs (Intel Xeon), summing to 98 s.", "Our DFT code, r²SCAN+rVV10 relaxation, 3 runs (10 atoms): from 10 s (50 k-points, 4 steps) to 23 s (6×6×6 k-mesh, 3 steps) on 16 vCPUs, summing to 46 s.", "Our DFT code, r²SCAN+rVV10 single point with band energies (10 atoms, 5×5×5 k-mesh, bands at 90 k-points): 27 s on 16 vCPUs (Intel Xeon).", "Our DFT code, r²SCAN+rVV10 single point with density of states (10 atoms, 4×4×4 k-mesh, 8×8×8 k-mesh for the density of states): 11 s on 16 vCPUs (AMD EPYC).", "Our DFT code, r²SCAN+rVV10+SOC single point with density of states (10 atoms, 4×4×4 k-mesh, 8×8×8 k-mesh for the density of states): 86 s on 16 vCPUs (Intel Xeon).", "Together these used 77 vCPU-minutes."]}}